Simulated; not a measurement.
{"formula": "Sc2ZrO", "space_group": "Cmmm", "property": "optical response and colour of a metal", "method": {"name": "r²SCAN", "program": "dft", "known_error": "In our tests on 21 metals, its reflectance near 633 nm missed the measured one by 4 percentage points in the median, but by 19 to 28 in copper, TiN and AuAl₂, and in an earlier test by 38 in VN."}, "notes": ["The spectrum is that of independent particles, without local fields or spin–orbit coupling. The free electrons' damping isn't calculated, but taken as 0.1 eV. The transitions between bands are smeared by 0.1 eV, and their lifetimes, which would smooth peaks and dips, are left out.", "A reflectance is a flat surface's at normal incidence, and the colour is that of its mirror reflection in daylight. They and ε are means over polarisations. The film is free-standing and has that mean ε, and the sunlight is AM1.5G. The sphere is far smaller than the wavelength, and a value for a range is a mean over photon energy.", "The lowest plasmon is taken as the first energy at which ε₁ rises through zero with an ε₂ under 2, or under 5 if that zero is sharp. The strongest peak of energy loss can lie far higher. Over 8 eV ε₁ often grazes zero, so the plasmon can be many eV wide, and another zero could have counted. Its energy hasn't been tested against measurement."], "structure": {"cell": {"a": 5.199, "b": 8.727, "c": 6.297}, "sites": [["Sc", "8n", 0, 0.332, 0.2467], ["Zr", "2a", 0, 0, 0], ["Zr", "2d", 0, 0, 0.5], ["O", "4e", 0.25, 0.25, 0]], "relaxed_in": "r²SCAN", "starting_structure": "a calculated one from the Alexandria database"}, "values": {"unscreened_plasma_energy_of_free_electrons_eV": 2.51, "least_unscreened_plasma_energy_over_polarisations_eV": 1.66, "polarisation_of_plasmon_and_onset": "along c", "lowest_plasmon_eV": 14.09, "interband_onset_eV": null, "reflectance_percent": {"450 nm": 47, "550 nm": 49, "633 nm": 50, "650 nm": 51}, "permittivity_at_633_nm": {"ε1": -0.54, "ε2": 15}, "interband_ε2": {"0.5 eV": 59, "0.75 eV": 34, "1 eV": 36, "1.25 eV": 25, "1.5 eV": 20, "2 eV": 15, "3 eV": 11, "5 eV": 5.8}, "plasmonic_quality_−ε1/ε2_at_633_nm": 0.04, "colour_CIELAB": {"L*": 76, "a*": -1, "b*": 2, "C*": 2}, "sunlight_absorbed_by_an_opaque_piece_percent": 45, "daylight_through_a_10_nm_film_percent": 30, "width_of_hyperbolic_range_eV": 0.0, "absorption_of_a_small_sphere_in_water_um2_per_um3": {"400 to 700 nm": 20, "700 to 1350 nm": 6.3}, "mean_interband_ε2_from_800_to_2500_nm": 33}, "ground_state": {"method": "r²SCAN", "program": "dft", "energy_above_hull_meV_per_atom": 89, "magnetic_order": "none"}, "notes_on_the_results": {"notes": ["The free electrons' plasma energy is 2.51 eV (2.6 along a, 1.7 along b and 3.1 along c). The plasmon is given for light polarised along c, where the crystal conducts best. That polarisation's ε₁ first rises through zero at 0.70 eV, but with an ε₂ of 45 that is too damped to count as a plasmon. The lowest zero that is sharp, or has little loss, is the plasmon at 14.09 eV.", "For light polarised along c, the ε₂ of the transitions between bands is already over 1 at 0.3 eV, the lowest energy that is looked at, so no onset is given. A clear window, in which it stays under 1 just above the plasmon, is looked for only where the plasmon lies under 5 eV.", "At 633 nm, by axis, ε is −4.6 + 14i along a, 2.8 + 17i along b and 0.19 + 14i along c. Depending on the polarisation, it reflects 55% along a, 49% along b and 47% along c, a contrast of 8 points.", "The absorption of a small sphere of it in water has no strong, clear peak between 0.5 and 5 eV, but rises to 81 μm² per μm³ by 5 eV. The sphere's plasmon needs ε₁ near −3.5 and a small ε₂.", "From 0.3 eV, the lowest energy that is looked at, to 2.41 eV, ε₁ is negative for one polarisation and positive for another, and that is the widest of several such stretches. But to count as hyperbolic it has to be larger in size than ε₂ in both, and no such range is 0.05 eV wide. Within that stretch it comes nearest at 1.04 eV, where ε is −0.51 + 30i along a, 8.8 + 28i along b and −17 + 48i along c.", "The remaining notes are on the crystal's structure and ground state.", "Another structure of this formula, one from Alexandria in space group P6_3/mmc, lies 56 meV per atom below the crystal."]}, "run_times": {"this_property": ["r²SCAN single point with independent-particle optics (8 atoms, 480 k-points, 240-point k-mesh for the optics, 115 bands, k·p interpolation between the k-points): 76 s on 4 vCPUs (AMD EPYC)."]}}